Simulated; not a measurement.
{"formula": "SiC", "space_group": "P3m1", "property": "band gap", "method": {"name": "HSE06, without phonons or spin–orbit coupling, but for the values that name the coupling", "program": "our DFT code", "known_error": "In our tests on 150 semiconductors to which it gave 1 to 4 eV, HSE06 missed the measured gap by 0.3 eV on average, and was up to about 1 eV too narrow in ionic ones."}, "caution": "The crystal's structure or ground state is in some doubt; see the notes after the results.", "structure": {"cell": {"a": 3.078, "c": 12.593}, "sites": [["Si", "1a", 0, 0, 0], ["Si", "1a", 0, 0, 0.4005], ["Si", "1b", "1/3", "2/3", 0.2001], ["Si", "1b", "1/3", "2/3", 0.6005], ["Si", "1c", "2/3", "1/3", 0.8003], ["C", "1a", 0, 0, 0.15], ["C", "1a", 0, 0, 0.5509], ["C", "1b", "1/3", "2/3", 0.3505], ["C", "1b", "1/3", "2/3", 0.7505], ["C", "1c", "2/3", "1/3", 0.9503]], "relaxed_in": "r²SCAN", "starting_structure": "a calculated one from the Materials Project"}, "values": {"band_gap_eV": 2.63, "gap_type": "indirect", "valence_top_at": "Γ", "conduction_bottom_at": "L", "least_direct_gap_eV": 3.86, "least_direct_gap_at": "L", "band_gap_with_spin_orbit_eV": 2.63}, "measured": ["Measured on SiC (α, P63mc): band gap 2.9 eV (indirect, approximate).", "Measured on SiC (2H, P63mc): band gap 3.2 eV.", "Measured on SiC (phase not stated): band gap 3.26 eV.", "Measured on SiC (3C, F-43m): smallest direct gap 5.8 eV (X5v-X1c critical point transition, assigned with band calculation, reflectivity).", "Measured on SiC (cubic, F-43m): smallest direct gap 6.0 eV (300 K).", "Measured on SiC (3C, F-43m): smallest direct gap 6.0 eV (298 K)."], "ground_state": {"method": "r²SCAN", "program": "our DFT code", "energy_above_hull_meV_per_atom": 0, "band_gap_eV": 2.11, "magnetic_order": "none"}, "notes_on_the_results": {"notes": ["Spin–orbit coupling doesn't change the gap in r²SCAN on this structure, and so is taken not to change HSE06's.", "The remaining notes are on the crystal's structure and ground state.", "Another structure of this formula is level with the crystal within the error of its estimate. The estimate rests on a stored DFT result in VASP's r²SCAN, shifted by a fit to the scale of our DFT code's r²SCAN. Only the shift depends on a structure that a learned potential relaxed."]}, "run_times": {"this_property": ["Our DFT code, HSE06 single point with band energies (10 atoms, 144 k-points, bands at 1 k-point): 23 s on 16 vCPUs (Intel Xeon).", "Our DFT code, r²SCAN+SOC single point with band energies (10 atoms, 144 k-points, with a search for the band edges): 31 s on 16 vCPUs (AMD EPYC).", "Together these used 14 vCPU-minutes.", "Of these, the runs added for a study of the band edges with spin–orbit coupling used 8.3 vCPU-minutes."]}}